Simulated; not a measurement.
{"formula": "Pd9CuGa2", "space_group": "P4/mmm", "property": "orbital make-up of the electronic states", "method": {"name": "r²SCAN, with Löwdin's projections of the states", "program": "our DFT code", "known_error": "In our tests on 61 crystals, our DFT code and VASP agreed within 0.05 eV on a centre and 1 point on a share nine times in ten, but another choice of orbitals often changes a share by 10 to 60% of itself, and typically moves a centre by 0.1 eV, or by 0.3 for an early metal's d and 0.7 for a metal's p."}, "notes": ["Our DFT code projects the states on free atoms' orbitals, made orthogonal by Löwdin's method, and our own script averages over energy, so counts and shares are approximate.", "A shell's centre is the mean energy of the middle 80% of its filled states, over all its element's atoms, and its marks are the means around their 10% and 90% points. Its count includes its share of the bonds, so a formally empty shell has one too.", "Energies are from the Fermi level, and states are counted down to −12 eV, or −17 for Ga 4s and Ga 4p. A shell may have gaps between its marks, so its centre is a mean and needn't be a level. Weight in a distant band can pull a mark far out, and the centre too.", "Densities of states are of both spins, and are converged to about 5%, except beside narrow peaks and in dips. Those at the Fermi level are averaged over about 0.1 eV, so beside a steep edge they take in its tail.", "The rest of the states lies in shells that aren't named, such as most elements' outer s, or in no orbital, as between the atoms. Most metals' empty p shells aren't projected on, so their neighbours' counts and shares take in part of that weight."], "values": {"filled_shells": {"Pd 4d": {"electrons_per_atom": 9.3, "centre_eV": -2.74, "lower_mark_eV": -4.7, "upper_mark_eV": -0.8}, "Cu 3d": {"electrons_per_atom": 9.7, "centre_eV": -2.27, "lower_mark_eV": -3.8, "upper_mark_eV": -1.0}, "Ga 4s": {"electrons_per_atom": 1.2, "centre_eV": -6.77, "lower_mark_eV": -8.5, "upper_mark_eV": -0.9}, "Ga 4p": {"electrons_per_atom": 2.0, "centre_eV": -3.93, "lower_mark_eV": -5.8, "upper_mark_eV": -1.3}}, "states_at_the_fermi_level_per_eV_per_atom": 0.95, "mean_states_per_eV_per_atom_in_ranges_from_the_fermi_level": {"−1.5 to 0 eV": 1.38, "−0.3 to 0 eV": 0.99, "0 to 0.3 eV": 0.71, "0 to 1.5 eV": 0.32}, "shares_at_the_fermi_level_percent": {"Pd 4d": 79, "Ga 4s": 4, "Ga 4p": 3, "Cu 3d": 3, "the rest": 11}, "states_at_the_fermi_level_per_eV_per_atom_of_its_element": {"Pd 4d": 1.0, "Cu 3d": 0.36, "Ga 4s": 0.21, "Ga 4p": 0.19}}, "structure": {"cell": {"a": 3.902, "c": 11.414}, "sites": [["Pd", "1a", 0, 0, 0], ["Pd", "2e", 0, 0.5, 0.5], ["Pd", "2g", 0, 0, 0.3321], ["Pd", "4i", 0, 0.5, 0.1654], ["Cu", "1c", 0.5, 0.5, 0], ["Ga", "2h", 0.5, 0.5, 0.3321]], "relaxed_in": "r²SCAN", "starting_structure": "a calculated one from the Alexandria database"}, "ground_state": {"method": "r²SCAN", "program": "our DFT code", "energy_above_hull_meV_per_atom": 63, "magnetic_order": "none"}, "notes_on_the_results": {"notes": ["Within 1.5 eV of the Fermi level the density of states, per eV and atom and averaged over about 0.1 eV, is highest (2.07) at the lower end of that range. Within 1.5 eV of the Fermi level it is lowest (0.16) at +1.00 eV."]}, "run_times": {"this_property": ["Our DFT code, r²SCAN single point with density of states (12 atoms, 243 k-points, 1,734-point k-mesh for the density of states): 27 s on 16 vCPUs (Intel Xeon)."]}}